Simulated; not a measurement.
{"formula": "InAl7N8", "space_group": "Cm", "property": "point defect", "of": {"defect": "N vacancy", "site": ["N", "4b", 0.0273, 0.2674, 0.1858]}, "method": {"name": "DD-RSH-CAM supercell at one k-point, with the atoms relaxed from where r²SCAN left them after a search in PBEsol, and corrected for its size, with r²SCAN's changes of energy in a larger supercell of 128 atoms", "program": "VASP 6.6.1, with our DFT code for the band gap and the permittivities, and pydefect 0.10.1 for the correction", "known_error": "Seven anion vacancies' levels were 0.2 eV from measured ones on average; those tests had no larger supercell and no relaxation in the hybrid."}, "notes": ["An element's sites are numbered in the order in which the structure lists them.", "The remaining notes are on the crystal's structure and ground state.", "The gap in r²SCAN is typically 20 to 30% too narrow, by our tests."], "structure": {"cell": {"a": 10.17, "b": 6.314, "c": 7.463, "beta": 132.77}, "sites": [["In", "2a", 0, 0, 0], ["Al", "2a", 0.0872, 0, 0.6678], ["Al", "2a", 0.5007, 0, 0.0077], ["Al", "2a", 0.5767, 0, 0.6676], ["Al", "4b", 0.2497, 0.2528, 0.5039], ["Al", "4b", 0.3372, 0.2498, 0.1753], ["N", "2a", 0.2086, 0, 0.0022], ["N", "2a", 0.277, 0, 0.6696], ["N", "2a", 0.6919, 0, 0.0059], ["N", "2a", 0.7505, 0, 0.6437], ["N", "4b", 0.0273, 0.2674, 0.1858], ["N", "4b", 0.4389, 0.2528, 0.5055]], "relaxed_in": "r²SCAN", "starting_structure": "an ordered model of a disordered alloy, made by putting other elements into a structure from the Materials Project or the Crystallography Open Database and relaxing it with the learned potential PET-OMat"}, "values": {"host_band_gap_eV": 5.28, "stable_charges": [3, 2, 1, 0, -1], "further_charges_may_be_stable": true, "transition_levels": [{"charges": "+3/+2", "above_valence_band_eV": 0.72, "below_conduction_band_eV": 4.56}, {"charges": "+2/+1", "above_valence_band_eV": 0.96, "below_conduction_band_eV": 4.32}, {"charges": "+1/0", "above_valence_band_eV": 4.32, "below_conduction_band_eV": 0.95}, {"charges": "0/-1", "above_valence_band_eV": 4.9, "below_conduction_band_eV": 0.38}], "capture_of_a_carrier": {"charge_before": 2, "captures": "electron", "zero_phonon_line_eV": 4.32, "relaxation_energy_eV": 0.93, "mean_phonon_energy_meV": 53, "huang_rhys_factor": 17.6, "classical_barrier_to_nonradiative_capture_eV": 3.07, "emission_peak_if_radiative_eV": 3.38, "emission_width_at_300_K_eV": 0.6}}, "ground_state": {"method": "r²SCAN", "program": "our DFT code", "energy_above_hull_meV_per_atom": 46, "magnetic_order": "none"}, "notes_on_the_results": {"notes": ["Charges from +3 to −3 were calculated, in a supercell of 64 atoms whose images lie 9.8 Å apart. There, at one mean-value k-point, away from Γ, VASP relaxed 58 defect structures with PBEsol, and then, with r²SCAN, the best at each charge that the defect held. A relaxation stops, often at its first step in the second functional, once it is predicted to gain under 4 meV more in the first or 8 meV in the second, and that gain is counted. One that runs out of steps may have up to 50 meV left. The size correction (after Kumagai and Oba) uses a static permittivity of 8.2 to 9.5 by axis. Each of three sites of N had its own search through the charges. The numbers here are for the site N5, on which the defect costs least in r²SCAN, to within 0.1 eV, in mid-gap. Of the six sites that N has, only three were calculated.", "VASP then relaxed the perfect cell and seven of the defect's structures in DD-RSH-CAM, on the same lattice. The perfect cell's atoms moved by up to 0.01 Å, which gained 0.01 eV, and the defect's structures were given the same moves beforehand. The valence-band top is the perfect cell's highest level, moved by r²SCAN's step from its k-point to the true top. The gap of 5.28 eV is DD-RSH-CAM's by our DFT code on r²SCAN's structure, plus the 0.02 eV by which relaxing widened it at the cell's k-point. DD-RSH-CAM's share of exact exchange falls from 100% at short range to 22% at long range, which is the inverse of the crystal's electronic permittivity, and is half way between at 0.3 Å.", "With r²SCAN, VASP also relaxed the states that are stable or nearly so in a larger supercell, of 128 atoms whose images lie 12.0 Å apart, and corrected them likewise. That changed their energies by +0.13 eV at +3, +0.13 eV at +2, +0.10 eV at +1, +0.10 eV at 0 and +0.16 eV at −1. DD-RSH-CAM wasn't run in that cell, and its energies at those charges are given the same changes.", "As the Fermi level rises through the gap, the defect's charge goes from +3 to +2, then +1, then 0, then −1. (+3/+2) lies 0.72 eV above the valence-band top and 4.56 eV below the conduction-band bottom. (+2/+1) lies 0.96 eV above the valence-band top and 4.32 eV below the conduction-band bottom. (+1/0) lies 4.32 eV above the valence-band top and 0.95 eV below the conduction-band bottom. (0/−1) lies 4.90 eV above the valence-band top and 0.38 eV below the conduction-band bottom.", "Counting from the valence-band top, the study from r²SCAN's energies, in HSE06's gap of 4.5 eV, has (+3/+2) at 0.19 eV; (+2/+1) at 0.52 eV; (+1/0) at 3.78 eV; (0/−1) at 4.46 eV. That puts (+3/+2) 4.34 eV, (+2/+1) 4.01 eV, (+1/0) 0.75 eV and (0/−1) 0.07 eV below HSE06's conduction-band bottom.", "At a charge of +3, its 3 nearest Al (at first 1.87 Å away) move about 0.5 Å outwards, and its nearest In (at first 2.08 Å away) moves about 0.15 Å outwards. At a charge of +2, with one unpaired electron, its 3 nearest Al (at first 1.87 Å away) move about 0.35 Å outwards, and its nearest In (at first 2.08 Å away) moves about 0.15 Å inwards. At a charge of +1, its 3 nearest Al (at first 1.87 Å away) move about 0.15 Å outwards, and its nearest In (at first 2.08 Å away) moves about 0.35 Å inwards. At a charge of 0, with one unpaired electron and 59% of the atoms' spin on two Al, one In and three N, its 3 nearest Al (at first 1.87 Å away) move about 0.1 Å outwards, and its nearest In (at first 2.08 Å away) moves about 0.4 Å inwards. At a charge of −1, its 3 nearest Al (at first 1.87 Å away) move about 0.05 Å outwards, and its nearest In (at first 2.08 Å away) moves about 0.4 Å inwards.", "The defect's own relaxation in DD-RSH-CAM gained 0.02 eV at +3, 0.01 eV at +2, 0.01 eV at +1, 0.01 eV at 0, 0.01 eV at −1, 0.03 eV at −2 and 0.01 eV at −3.", "At a charge of +2 the defect can capture an electron from the conduction-band bottom, which frees 4.32 eV. The atoms then move, by 2.7 amu^½ Å in mass-weighted distance, and give 0.93 eV to phonons, so the emission peaks at 3.38 eV. Of that relaxation, 0.19 eV is the correction for the cell's size, mostly for the ions' polarisation beyond it. The motion and its forces are only those within the cell. By the forces that set off that motion, the phonons' mean energy is 53 meV, and so the Huang–Rhys factor is 18. That makes the band 0.52 eV wide at half its height in the cold, and 0.60 eV at 300 K. The two states' parabolas cross 3.1 eV up, which is the classical barrier to capture without light. Any error in DD-RSH-CAM's gap passes into these energies. Stiff modes rule the phonons' mean energy, so the Huang–Rhys factor is a lower bound. This hybrid's light wasn't checked against measurement.", "The levels on the other sites are only for information, and are from r²SCAN's energies in the first supercell, counted from HSE06's valence-band top. On N3 it costs 1.63 eV more in mid-gap, and has (+3/+2) at 1.02 eV; (+2/+1) at 1.39 eV; (+1/0) at 3.97 eV; (0/−1) at 4.46 eV. On N2 it costs 1.73 eV more in mid-gap, and has (+3/+2) at 0.78 eV; (+2/+1) at 1.06 eV; (+1/0) at 3.85 eV; (0/−1) at 4.46 eV. Another site is within 0.1 eV of the cheapest somewhere in the gap, and its deepest level may differ from the reported site's by over 0.25 eV, so the real crystal may have both sites' levels."]}, "run_times": {"this_property": ["Our DFT code, r²SCAN DFPT permittivity and Born charges with their ground state (16 atoms, 63 k-points, 63-point k-mesh for the density and further k-points of its own for the field's response): 12 s on 16 vCPUs (AMD EPYC).", "Our DFT code, RPA@r²SCAN dielectric matrix at one q-point with its ground state (16 atoms, 4 k-points, 734 empty bands, 150 eV screening cutoff): 17 s on 16 vCPUs (AMD EPYC).", "Our DFT code, DD-RSH-CAM single point (16 atoms, 32 k-points): 27 s on 16 vCPUs (AMD EPYC).", "Our DFT code, r²SCAN single point (16 atoms, 63 k-points): 10 s on 4 vCPUs (AMD EPYC).", "Our DFT code, HSE06 single point (16 atoms, 32 k-points): 27 s on 16 vCPUs (AMD EPYC).", "Our DFT code, r²SCAN single point with band energies (16 atoms, 108 k-points, bands at 4 k-points): 10 s on 4 vCPUs (AMD EPYC).", "Our DFT code, r²SCAN DFPT Γ-point phonons, permittivity and Born charges with their ground state (16 atoms, 63 k-points, 63-point k-mesh for the density and further k-points of its own for the field's response): 34 s on 16 vCPUs (Intel Xeon).", "pydefect, finite-size charge corrections, 79 runs: 2 to 3 s each on 4 vCPUs, summing to 2.9 min.", "Its runs, timed or not, include those on the perfect crystal, and the semilocal search for the defect's structures."]}}